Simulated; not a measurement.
{"formula": "MgAlVO4", "space_group": "Imma", "property": "relaxed structure and formation energy", "method": {"name": "r²SCAN+U (U = 1 eV on V)", "program": "dft", "known_error": "On oxides and halides with a U in our tests, it missed measured formation enthalpies by 0.03 eV per atom and volumes by 1% on average. Its competing phases and elements may have used any of our builds. Put on one zero, their energies agreed within 0.13 meV per atom in nine of ten, but about one magnetic run in fifty ended in another state."}, "notes": ["A learned potential took the relaxation's first steps, and DFT finished it. No distortion of lower symmetry was looked for, except any that an order of spins or orbitals brings, so the crystal may be unstable against one.", "The hull is built from a list of measured and predicted phases of these elements, in the same method. Most of those were relaxed by a learned potential and then loosely by DFT, which in a few left the potential's cell as it was.", "The energies of the metals with a U, and of O₂, F₂ and Cl₂, each have a shift that is fitted to measured formation enthalpies.", "A label such as O1 counts that element's sites, in the structure's order.", "The formation energy is relative to hcp Mg, fcc Al, V's fitted energy and O₂'s fitted energy.", "Our list of phases has no other structure of this formula, so none was compared.", "Its gap is called direct or indirect in the zone of the magnetic cell, which is twice as large as the crystal's primitive cell and folds its bands.", "In our tests on oxides, the gap in r²SCAN with a U missed measured ones by 0.5 eV on average, and was about as often too wide as too narrow.", "r²SCAN+U can choose the wrong magnetic order, or give one to a crystal that really has none."], "caution": "Some of these results are doubtful; see the notes after them.", "values": {"formation_energy_eV_per_atom": -2.993, "energy_above_hull_meV_per_atom": 27, "band_gap_eV": 1.43, "gap_is_direct": false, "least_direct_gap_eV": 1.58, "density_g_per_cm3": 3.98, "volume_Å3_per_atom": 9.9, "magnetic_order": "antiferromagnetic", "kind_of_order_is_decided_in_this_method": true, "net_moment_μB_per_formula_unit": 0.0, "dimensions_of_bonding": 3, "is_polar": false, "nearest_neighbours_Å": {"Al–O": 1.79, "V–O": 1.98, "Mg–O": 2.05}, "neighbours": {"Mg": "6 O (4 at 2.05 and 2 at 2.06 Å) [MgO₆ octahedron]", "Al": "4 O (2 at 1.79 and 2 at 1.81 Å) [AlO₄ tetrahedron]", "V": "6 O (2 at 1.98 and 4 at 2.05 Å) [VO₆ octahedron]", "O1": "1 Al at 1.79 Å, 1 V at 1.98 Å and 2 Mg at 2.05 Å", "O2": "1 Al at 1.81 Å, 2 V at 2.05 Å and 1 Mg at 2.06 Å"}, "shortest_distances_of_other_pairs_Å": {"V–V": 2.9, "Mg–V": 2.9, "Mg–Mg": 2.92, "Al–V": 3.36, "Mg–Al": 3.39, "Al–Al": 3.51}, "lowest_mixture_of_other_formulas": [{"formula": "MgAl2O4", "space_group": "Fd-3m", "share_of_atoms": 0.5, "formation_energy_eV_per_atom": -3.339, "structure_is_from": "the Materials Project"}, {"formula": "MgV2O4", "space_group": "I4_1/a", "share_of_atoms": 0.5, "formation_energy_eV_per_atom": -2.7, "structure_is_from": "the Materials Project"}], "energy_above_that_mixture_meV_per_atom": 27}, "structure": {"cell": {"a": 5.832, "b": 5.8, "c": 8.196}, "sites": [["Mg", "4c", 0.25, 0.25, 0.25], ["Al", "4e", 0, 0.25, 0.6307], ["V", "4a", 0, 0, 0], ["O", "8h", 0, 0.0009, 0.2417], ["O", "8i", 0.2488, 0.25, 0.9982]], "relaxed_in": "r²SCAN+U (U = 1 eV on V)", "before_relaxation": {"source": "a calculated one from the Alexandria database", "space_group": "Imma", "cell": {"a": 5.878, "b": 5.942, "c": 8.276}, "sites": [["Mg", "4c", 0.25, 0.25, 0.25], ["Al", "4e", 0, 0.25, 0.6313], ["V", "4a", 0, 0, 0], ["O", "8h", 0, 0.0006, 0.2435], ["O", "8i", 0.2479, 0.25, 0.9979]]}}, "notes_on_the_results": {"notes": ["Through its 6 O, Mg shares edges with 2 Mg and 4 V, and corners with 6 Al. Through its 4 O, Al shares corners with 6 Mg and 6 V. Through its 6 O, V shares edges with 4 Mg and 2 V, and corners with 6 Al.", "Occupations of the d shells' natural orbitals, out of 1 for each spin, with U = 1 eV on V: V, majority 0.99, 0.98, 0.26, 0.23, 0.14 and minority 0.23, 0.20, 0.10, 0.09, 0.08.", "The electrons with a U may settle in several states, and this is the lowest that a search found in this cell."]}, "run_times": {"relaxation_and_ground_state": ["The learned potential PET-OMat, first guess at the structure, which DFT may not use (14 atoms): 8 s on 4 vCPUs (AMD EPYC).", "r²SCAN+U single point, 8 runs: from 9 s (14 atoms, 5×5×5 k-mesh, light settings) to 17 s (28 atoms, 24 k-points, spin-polarised, light settings) on 4 vCPUs (AMD EPYC), summing to 1.8 min.", "r²SCAN+U single point, 11 runs (spin-polarised): from 7 s (28 atoms, 64 k-points, light settings) to 25 s (28 atoms, 160 k-points) on 16 vCPUs (AMD EPYC), summing to 2.3 min.", "r²SCAN+U search for the lowest filling of the orbitals, 2 runs (spin-polarised, light settings): 12 s (28 atoms, 15 k-points) and 99 s (14 atoms, 16 k-points) on 4 vCPUs (AMD EPYC).", "r²SCAN+U relaxation, 3 runs (spin-polarised): from 11 s (14 atoms, 5×5×5 k-mesh, 6 steps) to 47 s (28 atoms, 32 k-points, 13 steps) on 16 vCPUs (AMD EPYC), summing to 73 s.", "r²SCAN+U single point with band energies, 2 runs (28 atoms, 160 k-points, spin-polarised): 25 s (bands at 46 k-points) and 33 s (bands at 80 k-points) on 16 vCPUs (AMD EPYC).", "Together these used 87 vCPU-minutes."]}}